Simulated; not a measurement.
{"material": "P2₁3 CoSi(110) on Fm-3m AcH₂(110)", "family": "joints between two conductors", "design": {"substrate": "AcH2", "film": "CoSi", "fit": 1}, "method": "One abrupt interface between two stoichiometric slabs in vacuum, at 0 K, with the film strained to the substrate. Indices are on the axes of each space group's standard setting. Each crystal was relaxed beforehand in r²SCAN+rVV10 in VASP. The learned potential PET-MAD ranked its faces and endings, and with D3 chose the arrangement, and but for magnetic metals and some other magnets set the film's thinning and inner displacements and each slab's far face, which DFT holds as they are. r²SCAN+rVV10 in our DFT code (PAW, 480 eV, dipole correction) relaxed up to 6 Å on each side of the interface, and the same atoms of each slab alone, for up to three pairs of endings. The values are those of the pair with the highest work of separation less the cost of its two cuts, which is the potential's less what the bare slabs gain in DFT.", "check_against_measurements": {"summary": "The works were compared with published values for 30 pairs. The 6 pairs of solid elements, whose values rest on estimated surface energies, were 0.27 J/m² off (root mean square), but the 24 of a metal on a carbide, nitride or boride, mostly measured as liquid drops and then raised by 28% (the median by which the solid metals' calculated surface energies exceed their liquids' measured surface tensions), were 1.3 J/m² too high on average, and their differences hardly beat predicting none (1.15 against 1.26 J/m²). The work functions of 41 faces, nearly all of elements, were 0.31 eV off, and 0.11 eV too low on average. Works between other compounds, and the distance, are unchecked. About a fifth of the library was added after this comparison: most of its magnets, ordered alloys and semimetals, every crystal of over 24 atoms, and those with Pr, Nd or a noble gas.", "properties": {"work of separation": {"bar": "missed, with an error in a change of 1.18 J/m², against a bar of 0.45 and 1.44 for predicting no change", "least_change_taken_as_resolved": "1.45 J/m²"}, "contact potential": {"bar": "missed, with an error in a change of 0.41 eV, against a bar of 0.30 and 0.82 for predicting no change", "least_change_taken_as_resolved": "0.45 eV"}}}, "warnings": ["Nothing tests how far the two crystals would react in time, or whether this interface could be grown. Other faces, endings or oxygen contents can give very different values."], "caution": "Some of these results are doubtful; see the notes after them.", "substrate": {"formula": "AcH2", "space_group": "Fm-3m", "lattice_lengths_A": [5.901, 5.901, 5.901], "face": "(110)", "cells_in_the_ending": 1, "outer_planes_before_relaxing": "AcH₂, AcH₂ at 2.1 Å", "on_the_relaxed_bare_face": "each element's outermost atom lies at a depth of 0.0 Å for H and 0.1 Å for Ac", "bare_work_function_eV": 1.81}, "film": {"formula": "CoSi", "space_group": "P2_13", "lattice_lengths_A": [4.376, 4.376, 4.376], "face": "(110)", "cells_in_the_ending": 1, "outer_planes_before_relaxing": "Si, CoSi at 0.6 Å, Co₂ at 1.4 Å, CoSi at 2.1 Å", "on_the_relaxed_bare_face": "each element's outermost atom lies at a depth of 0.0 Å for Si and 0.6 Å for Co", "note": "The lattice lengths are the unstrained crystal's, and the bare levels the strained film's.", "bare_work_function_eV": 4.94}, "fit": "1 cell of CoSi(110) on 1 of AcH₂(110), with [001] along [1-10], in 24.6 Å² and 50 atoms; the film is strained by −4.6% and −4.6% in the plane and +4.1% along its normal", "values": {"work_of_separation_J_per_m2": 2.45, "shortest_distance_across_A": 1.79, "contact_potential_eV": 3.13}, "standard_errors": {}, "definitions": {"work_of_separation_J_per_m2": "The energy to part the interface into two relaxed slabs, with the film still strained.", "shortest_distance_across_A": "The shortest distance between an atom of the substrate and one of the film.", "contact_potential_eV": "The film's work function less the substrate's, on the bare faces that join."}, "search": ["the learned potential PET-MAD, with D3's dispersion, relaxed 32 placings, and has a work of separation of 2.77 J/m² for this one", "AcH₂ ends, before relaxing and in one cell of its face, in AcH₂, AcH₂ at 2.1 Å", "CoSi ends, before relaxing and in one cell of its face, in Si, CoSi at 0.6 Å, Co₂ at 1.4 Å, CoSi at 2.1 Å", "CoSi is chiral, and the search may have laid it in either hand"], "other_endings": [], "bonding": "shortest distance across 1.79 Å (Si–H, the film's atom first); contacts within 1.17 times their covalent radii and 0.7 Å of both atoms' shortest: Co–Ac 12.2 per nm² at 2.98–3.32 Å, Si–Ac 16.2 per nm² at 2.98–3.64 Å", "structure": {"cell_A": [[4.173, 0.0, 0.0], [0.0, 5.901, 0.0], [0.0, 0.0, 38.4]], "symbols": "Ac H H Ac H H Ac H H Ac H H Ac H H Ac H H Si Co Si Co Co Co Si Si Si Co Si Co Co Co Si Si Si Co Si Co Co Co Si Si Si Co Si Co Co Co Si Si", "substrate_atoms": 18, "positions_from_the_learned_potential_A": [[2.09, 2.96, 7.41], [4.17, 4.31, 7.39], [0.0, 1.61, 7.39], [4.17, 0.01, 9.36], [2.08, 1.49, 9.34], [2.08, 4.42, 9.34], [2.09, 2.95, 11.45], [4.17, 4.42, 11.42], [0.0, 1.49, 11.41], [4.16, 5.9, 13.5], [2.08, 1.49, 13.48], [2.09, 4.41, 13.45], [2.11, 3.01, 15.61], [0.03, 4.29, 15.45], [0.03, 1.65, 15.43], [0.16, 0.07, 17.35], [2.22, 1.35, 17.53], [2.18, 5.74, 15.54], [0.69, 5.57, 31.01], [2.78, 0.23, 30.4], [4.01, 2.05, 30.52], [1.89, 2.49, 29.76], [3.99, 4.05, 29.54], [0.67, 0.46, 28.83], [1.95, 4.55, 28.96], [2.74, 1.08, 28.27], [0.64, 2.58, 27.9], [2.76, 3.17, 27.25], [4.02, 4.95, 27.32], [1.89, 5.5, 26.61], [3.99, 1.1, 26.35], [0.67, 3.43, 25.71], [1.95, 1.63, 25.66], [2.74, 4.04, 25.09], [0.65, 5.51, 24.71], [2.76, 0.22, 24.08], [4.03, 2.01, 24.12], [1.91, 2.55, 23.44], [3.98, 4.05, 23.18], [0.68, 0.47, 22.54], [1.95, 4.59, 22.46], [2.72, 1.07, 21.9], [0.65, 2.59, 21.55], [2.75, 3.19, 20.91], [4.04, 4.98, 20.82], [1.91, 5.5, 20.21], [4.01, 1.14, 20.1], [0.63, 3.35, 19.36], [2.03, 1.62, 19.24], [2.64, 3.97, 18.72]], "relaxed_positions_A": [[2.09, 2.96, 7.41], [4.17, 4.31, 7.39], [0.0, 1.61, 7.39], [4.17, 0.01, 9.36], [2.08, 1.49, 9.34], [2.08, 4.42, 9.34], [2.09, 2.95, 11.45], [4.17, 4.42, 11.42], [0.0, 1.49, 11.41], [4.2, 5.91, 13.46], [2.12, 1.5, 13.5], [2.12, 4.41, 13.47], [2.16, 3.04, 15.57], [0.08, 4.32, 15.43], [0.07, 1.64, 15.45], [0.16, 0.08, 17.44], [2.23, 1.4, 17.6], [2.19, 5.72, 15.66], [0.65, 5.55, 31.16], [2.74, 0.21, 30.54], [3.97, 2.03, 30.66], [1.85, 2.48, 29.9], [3.95, 4.04, 29.68], [0.63, 0.44, 28.97], [1.9, 4.54, 29.11], [2.69, 1.06, 28.41], [0.6, 2.56, 28.05], [2.72, 3.16, 27.39], [3.98, 4.94, 27.46], [1.85, 5.48, 26.76], [3.95, 1.08, 26.49], [0.63, 3.41, 25.85], [1.91, 1.62, 25.8], [2.69, 4.02, 25.23], [0.61, 5.5, 24.85], [2.71, 0.21, 24.19], [3.99, 2.01, 24.24], [1.86, 2.54, 23.58], [3.94, 4.05, 23.27], [0.64, 0.46, 22.64], [1.91, 4.58, 22.57], [2.68, 1.07, 22.02], [0.61, 2.59, 21.64], [2.7, 3.18, 20.97], [4.01, 4.96, 20.92], [1.86, 5.47, 20.25], [3.96, 1.13, 20.21], [0.57, 3.34, 19.4], [1.99, 1.61, 19.36], [2.59, 3.95, 18.75]], "largest_force_eV_per_A": 0.05}, "notes_on_the_results": {"warnings": ["The joined cell has rearranged, moving an atom of H in AcH₂ by 2.4 Å, and another search could end elsewhere."]}, "run_times": ["structure search with the learned potential PET-MAD and D3 (50 atoms): 147 s on 16 vCPUs (AMD EPYC).", "r²SCAN+rVV10 relaxation of a slab in our DFT code, 2 runs (18 to 50 atoms): 76 to 694 s each on 16 vCPUs (AMD EPYC, Intel Xeon).", "r²SCAN+rVV10 single point of a slab in our DFT code, 2 runs (18 to 50 atoms): 18 to 610 s each on 16 vCPUs (AMD EPYC).", "r²SCAN+rVV10 relaxation of a slab in our DFT code (32 atoms): 75 s on 16 vCPUs (AMD EPYC).", "r²SCAN+rVV10 single point of a slab in our DFT code (32 atoms): 31 s on 16 vCPUs (AMD EPYC)."]}